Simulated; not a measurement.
{"material": "amorphous SiO₂/largely crystalline HfO₂ with an oxide layer of 75% Ag and 25% Sr", "family": "dipole layers between amorphous silica and largely crystalline hafnia", "design": {"dopant": "Ag", "codopant": "Sr", "share": 25}, "added_cations_1e14_per_cm2": {"Ag": 5.44, "Sr": 1.81}, "method": "Learned potentials made this structure. NEP89 quenched the two films, and PET-MAD relaxed them, and then, with every mass set to 25 u, melted the middle of the stack at 5000 K, held it at 3200 K for 4.5 ps, cooled it to 1400 K in 9 ps and then to 100 K, and relaxed it. r²SCAN at 500 eV (PAW, Γ point, dipole correction) then relaxed it for up to 12 steps, towards 0.12 eV/Å. Atoms tagged 0 stayed where the potentials put them, and those tagged 2 moved as one body. The undoped stacks' and crystalline oxides' values were calculated beforehand in the DFT code, with the same PAW files. A threshold shift is the vacuum step of a blank, which is the same stack with a layer of HfO₂, less this stack's.", "check_against_measurements": "This method missed its check: for six elements, differences between mean shifts were 0.32 V off, where 0.25 was allowed and predicting no change gives 0.44. That supports a large change's direction, and not its size. The other quantities are unchecked. No measured shift was compared for Ag. Measured with Sr alone, in other stacks: the most negative of five caps of unknown dose (Kirsch et al., Applied Physics Letters, 2008), whose shifts were 0.25 to 0.6 V in size (Sivasubramani et al., VLSI Symposium 2007).", "limits": "There is no silicon channel, gate metal or fixed charge, and the layer was put at the interface by hand. The potentials have no explicit long-range electrostatics. PET-MAD's energies favour large dipoles more than r²SCAN's do, so it probably exaggerates differences between layers. The slab's free faces can set its gap. The melt's height is fixed by an assumed volume for each oxide, which the added thickness mostly repeats.", "note": "This is one small glass. Its step scatters from glass to glass by 0.6 to 1.2 V, depending on the layer, so only the mean of many is a prediction. A state's shares are as the DFT code divides it among the atoms, and another division would give other shares.", "zero_of_the_shifts": "The blank only adds HfO₂ to HfO₂, which should shift nothing, yet its vacuum step lies 0.26 ± 0.05 V from that of the stack with no layer, for an unknown cause. So the zero of these shifts is unsure by about that much, and those from the blank were mostly more negative than the measured ones.", "threshold_shift_of_all_cells_V": {"mean": -1.051, "standard_error": 0.075, "cells": 123, "mean_from_the_stack_with_no_layer": -0.787}, "r2SCAN": {"vacuum_step_hafnia_less_silica_eV": -0.376, "slab_gap_eV": 2.692, "highest_filled_state_shares": {"O": 0.47, "Si": 0.0, "Hf": 0.03, "Ag": 0.49, "Sr": 0.0}, "lowest_empty_state_shares": {"O": 0.43, "Si": 0.01, "Hf": 0.06, "Ag": 0.49, "Sr": 0.01}, "threshold_shift_V": -1.117, "largest_force_left_eV_per_angstrom": 0.351, "dopants": {"Ag": {"effective_coordination_number": 2.65, "oxygen_bond_angstrom": 2.268, "share_of_its_oxygens_on_Si": 0.38, "share_of_its_oxygens_on_Hf": 0.69}, "Sr": {"effective_coordination_number": 5.39, "oxygen_bond_angstrom": 2.565, "share_of_its_oxygens_on_Si": 0.58, "share_of_its_oxygens_on_Hf": 0.5}}, "Si_O_Si_bridges": 45, "oxygens_on_one_Si": 6, "O_O_bonds": 0}, "HSE06_on_that_structure": {"vacuum_step_hafnia_less_silica_eV": -0.42, "slab_gap_eV": 3.788}, "structure_from_the_learned_potentials": {"cell_angstrom": [10.5, 10.5, 29.0], "elements": "O Si Si O O Si Si O O Si O O Si O O O O O Si O O O O O O O O O Si O O Si O O O Si Si O O O Si O O O Si O O Si O O Si Si Si O Si O O O O Si O O Si Si Si O Si Si O O O O Hf Hf O Hf Hf O O O Hf Hf O O O O O O O O O O Hf O O O Hf Hf Hf O O O O O O Hf O Hf O O O O O O O O O Hf Hf Hf O O O Hf O O O Hf O O Hf Hf Hf O O Hf O O Hf O O Hf O Hf O Ag O Ag Ag O Sr O Ag Ag Ag Sr O", "tags": "1000101111101001001100001010101011101111000010000101110001101010001001101211121122121222121222211212211122211212112222212111111212112122221111221111111111111", "positions_angstrom": [[10.32, 0.192, 10.03], [2.773, 7.508, 6.283], [5.548, 6.995, 7.087], [3.584, 1.217, 8.028], [2.847, 1.075, 10.547], [3.217, 6.475, 8.793], [10.302, 5.054, 10.82], [2.363, 2.347, 12.777], [4.474, 9.763, 9.615], [5.255, 9.824, 13.243], [8.225, 2.527, 9.444], [2.497, 7.604, 7.882], [2.68, 0.853, 12.113], [8.548, 8.969, 6.125], [0.393, 4.509, 6.862], [9.029, 10.268, 12.206], [6.854, 7.806, 7.599], [10.115, 5.268, 9.224], [4.094, 0.768, 9.494], [4.767, 8.276, 13.032], [9.142, 8.653, 8.695], [6.147, 5.694, 6.325], [2.276, 0.732, 5.895], [8.913, 0.657, 7.662], [1.026, 4.17, 11.456], [10.33, 0.14, 5.518], [1.324, 10.438, 12.325], [8.212, 4.478, 7.569], [10.427, 0.4, 11.627], [4.796, 1.503, 5.745], [8.942, 4.324, 11.352], [2.027, 4.667, 6.815], [2.807, 6.719, 10.352], [10.345, 1.973, 11.962], [5.22, 1.912, 9.94], [0.05, 9.358, 9.116], [5.219, 3.535, 9.706], [3.985, 0.337, 12.913], [6.42, 9.985, 12.116], [2.172, 7.745, 12.605], [6.69, 4.342, 7.026], [7.545, 0.778, 5.402], [4.416, 7.71, 6.131], [2.776, 3.269, 6.406], [7.633, 0.36, 11.565], [5.593, 3.934, 8.168], [2.401, 5.958, 5.847], [9.656, 5.201, 7.677], [9.346, 6.672, 7.066], [7.582, 1.958, 11.899], [8.824, 0.057, 6.13], [0.864, 3.045, 12.615], [1.552, 7.391, 11.149], [0.953, 8.498, 10.143], [1.202, 10.078, 6.223], [2.55, 5.073, 8.303], [4.798, 6.534, 8.447], [0.204, 6.493, 11.445], [3.964, 4.251, 10.283], [6.364, 1.635, 6.159], [6.462, 4.034, 10.73], [6.475, 1.238, 7.741], [7.85, 3.216, 10.877], [3.366, 1.736, 6.512], [7.773, 1.135, 8.724], [0.888, 9.844, 7.813], [3.376, 7.709, 13.738], [8.456, 7.984, 7.391], [6.737, 3.186, 5.914], [3.592, 6.169, 14.22], [7.56, 0.102, 9.954], [1.851, 8.677, 5.629], [4.357, 3.745, 19.244], [4.333, 2.198, 23.173], [2.979, 2.245, 19.384], [7.51, 3.152, 19.519], [0.969, 8.901, 19.494], [2.582, 1.049, 23.597], [1.998, 0.72, 15.654], [8.072, 9.819, 17.581], [2.579, 10.115, 22.069], [6.085, 10.114, 22.068], [4.692, 3.496, 17.316], [4.332, 3.451, 21.591], [2.626, 3.542, 15.609], [6.084, 8.741, 23.538], [9.582, 8.74, 23.549], [7.843, 8.703, 21.586], [2.529, 10.163, 20.031], [2.58, 6.302, 23.598], [6.007, 9.936, 19.885], [4.332, 0.726, 21.782], [9.58, 4.86, 22.074], [7.832, 5.979, 21.778], [6.083, 1.049, 23.596], [0.655, 4.765, 17.786], [7.728, 9.02, 19.41], [4.332, 7.448, 23.169], [1.968, 6.4, 17.904], [0.824, 8.702, 21.586], [7.834, 3.453, 21.589], [9.584, 9.771, 19.875], [0.252, 7.088, 18.979], [1.478, 7.328, 16.275], [0.831, 0.73, 21.78], [2.579, 4.862, 22.076], [4.331, 5.976, 21.783], [0.988, 3.458, 19.369], [6.038, 4.678, 19.968], [6.084, 3.49, 23.544], [0.677, 2.156, 17.844], [7.834, 0.729, 21.777], [3.917, 6.012, 17.452], [5.702, 2.11, 19.386], [0.831, 3.451, 21.593], [2.578, 8.742, 23.537], [6.082, 6.301, 23.596], [7.834, 2.196, 23.171], [6.082, 4.862, 22.073], [4.112, 4.789, 15.84], [4.333, 8.701, 21.586], [2.522, 4.804, 19.739], [2.584, 8.236, 18.423], [2.358, 9.352, 16.611], [5.869, 10.342, 14.626], [9.605, 1.4, 15.883], [8.795, 1.73, 19.159], [7.834, 7.448, 23.169], [7.834, 7.123, 18.883], [9.578, 3.488, 23.547], [9.605, 0.667, 17.746], [0.979, 2.351, 15.819], [0.829, 7.449, 23.17], [0.626, 9.825, 17.683], [9.579, 6.297, 23.598], [9.582, 10.11, 22.071], [9.582, 1.045, 23.598], [0.83, 5.977, 21.782], [4.226, 0.557, 19.339], [5.507, 4.042, 14.665], [3.918, 10.443, 17.496], [9.236, 5.706, 18.201], [2.582, 3.491, 23.549], [0.831, 2.195, 23.175], [0.389, 3.489, 14.083], [5.868, 6.486, 18.219], [3.176, 8.79, 14.903], [0.506, 5.709, 14.952], [7.846, 0.542, 15.018], [9.015, 6.043, 16.206], [4.444, 1.535, 15.685], [9.655, 4.43, 19.907], [6.049, 8.404, 10.015], [8.551, 8.121, 16.305], [7.272, 4.911, 15.522], [4.268, 4.474, 12.5], [7.884, 4.239, 17.941]]}, "structure_after_r2SCAN": {"cell_angstrom": [10.5, 10.5, 29.0], "elements": "O Si Si O O Si Si O O Si O O Si O O O O O Si O O O O O O O O O Si O O Si O O O Si Si O O O Si O O O Si O O Si O O Si Si Si O Si O O O O Si O O Si Si Si O Si Si O O O O Hf Hf O Hf Hf O O O Hf Hf O O O O O O O O O O Hf O O O Hf Hf Hf O O O O O O Hf O Hf O O O O O O O O O Hf Hf Hf O O O Hf O O O Hf O O Hf Hf Hf O O Hf O O Hf O O Hf O Hf O Ag O Ag Ag O Sr O Ag Ag Ag Sr O", "tags": "1000101111101001001100001010101011101111000010000101110001101010001001101211121122121222121222211212211122211212112222212111111212112122221111221111111111111", "positions_angstrom": [[10.212, 0.196, 9.963], [2.773, 7.508, 6.283], [5.548, 6.995, 7.087], [3.584, 1.217, 8.028], [2.617, 1.529, 10.562], [3.217, 6.475, 8.793], [10.249, 5.129, 10.82], [2.03, 2.442, 12.927], [4.119, 10.052, 10.066], [4.993, 10.014, 13.22], [8.268, 2.505, 9.44], [2.497, 7.604, 7.882], [2.457, 1.063, 12.092], [8.548, 8.969, 6.125], [0.393, 4.509, 6.862], [8.909, 10.32, 12.161], [6.854, 7.806, 7.599], [10.115, 5.268, 9.224], [3.886, 1.036, 9.616], [4.446, 8.496, 13.127], [9.142, 8.653, 8.695], [6.147, 5.694, 6.325], [2.276, 0.732, 5.895], [8.913, 0.657, 7.662], [0.966, 4.271, 11.525], [10.33, 0.14, 5.518], [1.191, 10.529, 12.238], [8.212, 4.478, 7.569], [10.284, 0.448, 11.546], [4.796, 1.503, 5.745], [8.932, 4.358, 11.355], [2.027, 4.667, 6.815], [2.715, 6.753, 10.342], [10.201, 2.042, 11.744], [5.067, 2.116, 9.991], [0.05, 9.358, 9.116], [5.238, 3.724, 9.751], [3.797, 0.592, 12.846], [6.261, 10.126, 12.209], [1.984, 7.822, 12.604], [6.69, 4.342, 7.026], [7.545, 0.778, 5.402], [4.416, 7.71, 6.131], [2.776, 3.269, 6.406], [7.492, 0.418, 11.584], [5.593, 3.934, 8.168], [2.401, 5.958, 5.847], [9.656, 5.201, 7.677], [9.346, 6.672, 7.066], [7.483, 2.024, 11.872], [8.824, 0.057, 6.13], [0.542, 3.11, 12.609], [1.478, 7.461, 11.136], [0.976, 8.574, 10.125], [1.202, 10.078, 6.223], [2.55, 5.073, 8.303], [4.798, 6.534, 8.447], [0.105, 6.59, 11.383], [4.08, 4.605, 10.296], [6.364, 1.635, 6.159], [6.568, 4.149, 10.606], [6.475, 1.238, 7.741], [7.858, 3.243, 10.844], [3.366, 1.736, 6.512], [7.773, 1.135, 8.724], [0.888, 9.844, 7.813], [3.05, 7.99, 13.85], [8.456, 7.984, 7.391], [6.737, 3.186, 5.914], [3.26, 6.501, 14.431], [7.422, 0.136, 9.961], [1.851, 8.677, 5.629], [3.39, 4.147, 19.08], [3.331, 2.62, 23.011], [2.096, 2.63, 19.277], [6.573, 3.569, 19.371], [0.046, 9.235, 19.334], [1.58, 1.472, 23.435], [1.23, 0.98, 15.517], [7.117, 10.432, 17.541], [1.578, 10.538, 21.907], [5.083, 10.536, 21.906], [3.89, 3.547, 17.211], [3.33, 3.873, 21.429], [1.724, 4.023, 15.599], [5.082, 9.164, 23.376], [8.581, 9.163, 23.387], [6.841, 9.125, 21.424], [1.555, 10.545, 19.858], [1.578, 6.725, 23.436], [5.037, 10.332, 19.748], [3.33, 1.149, 21.62], [8.578, 5.283, 21.912], [6.83, 6.401, 21.616], [5.081, 1.472, 23.434], [-0.388, 5.101, 17.612], [6.76, 9.466, 19.263], [3.33, 7.871, 23.008], [1.057, 6.65, 17.843], [-0.178, 9.125, 21.424], [6.833, 3.875, 21.427], [8.652, 10.209, 19.697], [-0.678, 7.439, 18.774], [0.798, 7.571, 16.133], [-0.171, 1.152, 21.618], [1.577, 5.284, 21.914], [3.329, 6.398, 21.621], [-0.143, 3.83, 19.246], [5.094, 5.082, 19.807], [5.082, 3.913, 23.382], [-0.028, 2.442, 17.775], [6.832, 1.152, 21.616], [3.028, 5.968, 17.666], [4.838, 2.497, 19.349], [-0.171, 3.874, 21.432], [1.576, 9.164, 23.376], [5.08, 6.723, 23.434], [6.832, 2.619, 23.009], [5.08, 5.285, 21.911], [3.396, 4.937, 15.87], [3.331, 9.124, 21.424], [1.443, 5.139, 19.618], [1.689, 8.491, 18.343], [1.555, 9.62, 16.518], [5.445, 10.469, 14.684], [8.835, 1.846, 15.905], [8.252, 2.417, 19.162], [6.832, 7.871, 23.007], [6.899, 7.612, 18.639], [8.576, 3.911, 23.385], [8.796, 1.079, 17.785], [0.248, 2.613, 15.772], [-0.173, 7.872, 23.008], [-0.245, 10.146, 17.523], [8.577, 6.719, 23.436], [8.58, 10.533, 21.909], [8.58, 1.468, 23.437], [-0.172, 6.4, 21.62], [3.274, 0.977, 19.225], [4.621, 4.051, 14.56], [3.045, 10.733, 17.407], [8.256, 6.144, 17.982], [1.58, 3.914, 23.387], [-0.171, 2.618, 23.014], [-0.228, 3.553, 13.92], [4.941, 6.907, 18.14], [2.651, 9.135, 14.89], [-0.44, 5.968, 14.959], [7.252, 0.935, 14.966], [8.01, 6.575, 16.007], [3.774, 1.66, 15.479], [8.627, 4.984, 19.772], [5.723, 8.826, 9.526], [7.289, 8.668, 16.018], [6.384, 5.145, 15.348], [3.476, 4.806, 12.472], [6.928, 4.65, 17.757]]}, "run_times": ["melt and quench of 2 cells with the learned potential PET-MAD, 64 runs (157 atoms): 2,708 to 5,599 s each on 4 vCPUs (AMD EPYC, Intel Xeon).", "r²SCAN relaxation, 125 runs (157 atoms): 108 to 845 s each on 16 vCPUs (AMD EPYC, Intel Xeon).", "HSE06 single point, 4 runs (157 atoms): 424 to 968 s each on 16 vCPUs (AMD EPYC, Intel Xeon)."]}